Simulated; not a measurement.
{"formula": "RbNiPdF6", "space_group": "C2", "property": "electric field gradients and quadrupole couplings", "method": {"name": "r²SCAN+U (U = 2.4 eV on Ni)", "program": "our DFT code", "known_error": "In our tests on 74 crystals, none a known magnet or with a U, 83 quadrupole couplings lay typically 10% from the measured ones, but small ones can be far off, and in four salts with nearly degenerate d orbitals Fe's Mössbauer splittings were mostly 1.6 to 3 times too large."}, "notes": ["The gradients are for atoms at rest. Vzz is the tensor's principal value of largest size. A coupling is the size of eQVzz/h, for the isotope's tabulated quadrupole moment Q (Stone, IAEA, INDC(NDS)-0833, 2021). A site's number counts its element's sites in the structure's order.", "The gradient at Ni is less sure than the known error says. In our repeats of gradients over 0.3 × 10²¹ V/m² that passed our other checks, our DFT code's and VASP's sizes differed by over a quarter at 17 of 48 sites of Ni and 12 of 44 of Ir, against 4% of all others.", "The gradients are those of the magnetic state, whose order, uneven filling of the orbitals or slight distortion can give a site a gradient or an asymmetry that the structure's symmetry forbids. Where it makes a site's atoms differ, the largest is given. An NQR line leaves out the hyperfine field of that order, which would split it.", "The remaining notes are on the crystal's structure and ground state.", "r²SCAN+U can choose the wrong magnetic order, or give one to a crystal that really has none."], "caution": "The crystal's structure or ground state is in some doubt; see the notes after the results.", "structure": {"cell": {"a": 5.421, "b": 9.144, "c": 6.179, "beta": 90.88}, "sites": [["Rb", "2a", 0, 0, 0], ["Ni", "2b", 0, 0.6672, 0.5], ["Pd", "2b", 0, 0.3309, 0.5], ["F", "4c", 0.1382, 0.4932, 0.6722], ["F", "4c", 0.1688, 0.8067, 0.6925], ["F", "4c", 0.179, 0.1801, 0.6691]], "relaxed_in": "r²SCAN+U (U = 2.4 eV on Ni)", "starting_structure": "a calculated one from the Alexandria database"}, "values": {"sites": {"Rb": {"Vzz_1e21_V_per_m2": -6.06, "asymmetry": 0.3, "Vzz_axis": "along c", "isotope": "87Rb", "quadrupole_coupling_size_MHz": 19.5, "highest_NQR_line_MHz": 9.92}, "Ni": {"Vzz_1e21_V_per_m2": 2.55, "asymmetry": 0.03, "isotope": "61Ni", "quadrupole_coupling_size_MHz": 9.97, "highest_NQR_line_MHz": 4.99}, "Pd": {"Vzz_1e21_V_per_m2": null}, "F1": {"Vzz_1e21_V_per_m2": 15.1, "asymmetry": 0.56}, "F2": {"Vzz_1e21_V_per_m2": -8.38, "asymmetry": 0.61}, "F3": {"Vzz_1e21_V_per_m2": 15.0, "asymmetry": 0.58}}}, "ground_state": {"method": "r²SCAN+U", "program": "our DFT code", "energy_above_hull_meV_per_atom": 68, "magnetic_order": "ferromagnetic", "kind_of_order_is_decided_in_this_method": false}, "notes_on_the_results": {"notes": ["In 10²¹ V/m², Vzz comes out as −17.8 (asymmetry 0.06) at Pd. That isn't given as a value, since it's what is left of large parts that cancel, on which our codes have disagreed.", "The remaining notes are on the crystal's structure and ground state.", "The magnetic order is undecided, since the lowest states are too close to rank with confidence.", "The crystal has moments on Pd, which has no U, and in our tests on such compounds the gap in r²SCAN+U was typically a third of HSE06's."]}, "run_times": {"this_property": ["Our DFT code, r²SCAN+U single point with electric field gradients (9 atoms, 240 k-points, spin-polarised): 33 s on 16 vCPUs (Intel Xeon)."]}}